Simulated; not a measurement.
{"formula": "Mn2Al3Si3O11(OH)3", "space_group": "P2_1/m", "property": "relaxed structure and ground state", "method": {"name": "r²SCAN+U (U = 1.7 eV on Mn)", "program": "dft", "in_general": "The crystal is relaxed with density functional theory in a plane-wave PAW code, using r²SCAN+U, with spin. That is r²SCAN, a meta-GGA functional, with Dudarev's U of 1.4 eV on Ti, 1 eV on V, 1 eV on Cr, 1.7 eV on Mn, 2.5 eV on Fe, 2.3 eV on Co, 2.4 eV on Ni, 2.7 eV on Mo and 3 eV on W. DFT starts from a learned potential's guess (PET-MAD or PET-OMat) where that lies near the starting structure, and from the starting structure too where the guess goes far. A few collinear magnetic orders are tried wherever a moment survives, and the relaxation keeps the starting symmetry unless such an order, or an order of the orbitals, lowers it. All this is at 0 K, for perfectly ordered crystals, without zero-point energy, spin–orbit coupling or long-range dispersion forces. Each U acts on the metal's d orbitals, made orthogonal to its neighbours' orbitals. Shinagawa et al. fitted the values to oxides' enthalpies and cathodes' voltages (2026, arXiv:2611.35542), and we refitted V's and Fe's to measured enthalpies, since theirs act on other orbitals and are too strong on these. With a U the d electrons can settle in several states. So where a magnetic ion's electrons have a choice of orbitals, or a magnet has little or no gap, the DFT code searches for the lowest state within the cell. Where its orbitals have less symmetry than the crystal, the atoms are free to follow. Bonding puts some charge into orbitals that are formally empty, most often under 0.4 of an electron for each orbital and spin, but up to about 0.75 in those that point at the anions around trivalent or tetravalent Mn or Ni. So a d shell's printed occupations add up to more than its ion's count, by about 0.3 for a divalent ion in an oxide, 1 for a trivalent one, 2 for a tetravalent one, and 2 to 4.5 where it is formally empty.", "caveats": ["The reference energies of O₂, F₂, Cl₂ and each metal with a U, and most values of U, were fitted to measured formation enthalpies, which may have included this crystal's.", "This is ideal sursassite. The mineral also holds some Ca, Mg and Fe."]}, "values": {"volume_Å3_per_atom": 9.11, "density_g_per_cm3": 3.66, "formation_energy_eV_per_atom": -2.698, "band_gap_eV": 4.18, "least_direct_gap_eV": 4.18, "magnetic_order": "antiferromagnetic", "net_spin_moment_μB_per_formula_unit": 0.0, "largest_atomic_spin_moment_μB": 4.28}, "structure": {"cell": {"a": 8.65, "b": 5.753, "c": 9.694, "beta": 109.17}, "sites": [["Mn", "2e", 0.2462, 0.25, 0.327], ["Mn", "2e", 0.3352, 0.25, 0.6882], ["Al", "2a", 0, 0, 0], ["Al", "2b", 0.5, 0, 0], ["Al", "2c", 0, 0, 0.5], ["H", "2e", 0.0543, 0.25, 0.7317], ["H", "2e", 0.2076, 0.25, 0.9682], ["H", "2e", 0.4479, 0.25, 0.1761], ["Si", "2e", 0.6568, 0.25, 0.4886], ["Si", "2e", 0.7067, 0.25, 0.806], ["Si", "2e", 0.8073, 0.25, 0.1941], ["O", "2e", 0.0597, 0.25, 0.6308], ["O", "2e", 0.088, 0.25, 0.924], ["O", "2e", 0.4127, 0.25, 0.0673], ["O", "2e", 0.4943, 0.25, 0.3511], ["O", "2e", 0.5714, 0.25, 0.8928], ["O", "2e", 0.5911, 0.25, 0.6323], ["O", "2e", 0.9132, 0.25, 0.0827], ["O", "2e", 0.9496, 0.25, 0.3602], ["O", "4f", 0.1852, 0.5165, 0.1677], ["O", "4f", 0.2279, 0.5137, 0.4997], ["O", "4f", 0.3085, 0.5222, 0.8328]], "relaxed_in": "r²SCAN+U (U = 1.7 eV on Mn)", "starting_structure": "a measured one from the Crystallography Open Database", "before_relaxation": {"space_group": "P2_1/m", "cell": {"a": 8.709, "b": 5.794, "c": 9.779, "beta": 108.95}, "sites": [["Mn", "2e", 0.2283, 0.25, 0.3252], ["Mn", "2e", 0.33, 0.25, 0.6869], ["Al", "2a", 0, 0, 0], ["Al", "2b", 0.5, 0, 0], ["Al", "2c", 0, 0, 0.5], ["H", "2e", 0.06, 0.25, 0.731], ["H", "2e", 0.2068, 0.25, 0.966], ["H", "2e", 0.44, 0.25, 0.176], ["Si", "2e", 0.6545, 0.25, 0.4941], ["Si", "2e", 0.7065, 0.25, 0.8067], ["Si", "2e", 0.8072, 0.25, 0.1917], ["O", "2e", 0.0627, 0.25, 0.631], ["O", "2e", 0.0879, 0.25, 0.9272], ["O", "2e", 0.4152, 0.25, 0.0706], ["O", "2e", 0.4888, 0.25, 0.3565], ["O", "2e", 0.5714, 0.25, 0.8935], ["O", "2e", 0.5893, 0.25, 0.6366], ["O", "2e", 0.9141, 0.25, 0.0807], ["O", "2e", 0.9487, 0.25, 0.3515], ["O", "4f", 0.1858, 0.5177, 0.1668], ["O", "4f", 0.2399, 0.5132, 0.4995], ["O", "4f", 0.3093, 0.5246, 0.837]]}}, "measured": ["The calculation began from the structure of COD 9013690 (Nagashima et al., American Mineralogist, 2009, doi:10.2138/am.2009.3223)."], "notes_on_the_results": {"notes": ["Relaxed Mn₂Al₃Si₃O₁₁(OH)₃: space group P2_1/m, 50 atoms in the primitive cell, 9.11 Å³ per atom, 3.66 g/cm³", "Neighbours: Mn1 has 6 O (5 at 2.08 to 2.30 and 1 at 2.69 Å) [MnO₆ octahedron, uneven bonds, angles 67 to 103°; 1 more O at 3.07 Å]. Mn2 has 7 O at 2.16 to 2.45 Å. Al1 and Al2 have 6 O at 1.84 to 1.99 Å [AlO₆ octahedron, angles 82 to 98°]. Al3 has 6 O (2 at 1.87, 2 at 1.93 and 2 at 1.97 Å) [AlO₆ octahedron, angles 81 to 99°]. H1 has 1 O at 0.99 Å, and faces 1 O at 1.79 Å (O–H···O 169°). H2 and H3 have 1 O at 0.98 to 1.00 Å, and face 1 O at 1.61 to 1.72 Å (O–H···O 172 to 177°). Si1, Si2 and Si3 have 4 O at 1.59 to 1.68 Å [SiO₄ tetrahedron, angles 103 to 114°]. O1 has 1 H at 0.99 Å, 2 Al at 1.87 Å (Al–O–Al 100°) and 1 Mn at 2.26 Å. O2 and O3 have 1 H at 0.98 to 1.00 Å and 2 Al at 1.84 to 1.89 Å (Al–O–Al 99 to 103°). O4 has 1 Si at 1.59 Å and 1 Mn at 2.08 Å (Si–O–Mn 134°). O5 has 1 Si at 1.65 Å, 2 Al at 1.99 Å and 1 Mn at 2.33 Å. O6 has 2 Si at 1.65 and 1.67 Å (126° apart) and 1 Mn at 2.45 Å. O7 has 1 Si at 1.63 Å and 2 Al at 1.92 Å. O8 has 1 Si at 1.68 Å, 2 Al at 1.93 Å and 1 Mn at 2.69 Å. O9 and O11 have 1 Si at 1.61 to 1.62 Å, 1 Al at 1.87 to 1.90 Å (Si–O–Al 118 to 121°) and 1 Mn at 2.12 to 2.16 Å. O10 has 1 Si at 1.67 Å, 1 Al at 1.97 Å (Si–O–Al 127°) and 2 Mn at 2.30 and 2.32 Å. The shortest Al–Al distance is 2.88 Å, Si–Si 2.96 Å, Al–Si 2.98 Å, Mn–Si 3.04 Å, Mn–Al 3.21 Å and Mn–Mn 3.33 Å.", "Formation energy: −2.698 eV per atom, from Mn's fitted energy, fcc Al (space group Fm-3m), H₂ molecules, Si (space group Fd-3m) and O₂'s fitted energy.", "Magnetism: antiferromagnetic, with no net moment. Spins are opposed in all of the Mn1–Mn2 pairs at 3.33 Å and in none at 4.66 Å. The spins form alternating (001) layers, 3.3 to 5.8 Å apart. The moments within atomic spheres, whose radii are about 0.4 of each atom's shortest bond and so grow with it, are Mn1 ±4.19, Mn2 ±4.28, O4 ±0.03 μB.", "No state is clearly lower than this one, of those found from 23 collinear starts. On the structure relaxed from parallel spins, rougher runs with fewer k-points give the states these energies in meV per Mn, by the share of pairs that are opposed: all of Mn1–Mn2 at 3.33 Å, half at 4.66 Å, half at 5.75 Å, half of Mn2–Mn2 at 6.45 Å and all of Mn1–Mn2 at 6.49 Å, −3.4; all of Mn1–Mn2 at 3.33 Å, half at 4.66 Å, half at 5.75 Å, half of Mn2–Mn2 at 6.45 Å and none of Mn1–Mn2 at 6.49 Å, −3.4; this order (all of Mn1–Mn2 at 3.33 Å, none at 4.66 Å, none at 5.75 Å, all of Mn2–Mn2 at 6.45 Å and all of Mn1–Mn2 at 6.49 Å), −2.8; parallel, 0. With the full k-points, and relaxed only where that promised a gain, this state lies 2.8 meV per Mn below parallel spins. Relaxing this order promised next to no gain, so its structure is the one to which the parallel start relaxed. The list leaves out further states, from −2.5 up.", "Occupations of the d shells' natural orbitals, out of 1 for each spin, with U = 1.7 eV on Mn: Mn1, majority 1.00 × 3, 0.99 × 2 and minority 0.08, 0.07, 0.03 × 2, 0.02; Mn2, majority 1.00 × 5 and minority 0.07, 0.06, 0.04, 0.02 × 2.", "Band gap (r²SCAN+U): 4.18 eV, direct, at Γ. The valence bands are as high at the zone-boundary point k = (0.5, 0, 0), to within 0.01 eV. Here k is in the reciprocal axes of the conventional cell."]}, "run_times": {"this_calculation": ["The learned potential PET-OMat, first guess at the structure, which DFT may not use (50 atoms): 17 s on 4 vCPUs (AMD EPYC).", "r²SCAN+U single point, 30 runs (spin-polarised): from 5 s (50 atoms, 18 k-points, light settings) to 2.0 min (50 atoms, 96 k-points) on 16 vCPUs, summing to 12 min.", "r²SCAN+U relaxation (50 atoms, 24 k-points, spin-polarised, 7 steps): 23 s on 16 vCPUs (AMD EPYC).", "r²SCAN+U single point with band energies, 2 runs (50 atoms, 96 k-points, spin-polarised): 52 s (bands at 20 k-points) and 86 s (bands at 61 k-points) on 16 vCPUs (AMD EPYC).", "Together these used 4.0 vCPU-hours."]}}